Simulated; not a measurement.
{"material": "amorphous Ge₃₀Sb₁₉Sn₁₂Te₃₉", "nominal_atomic_percent": {"Ge": 30.0, "Sb": 19.0, "Sn": 12.0, "Te": 39.0}, "how_its_cells_were_made": "A learned potential (a NEP) cooled 6 melts of about 100 atoms (starting temperature 1200 K) at 0.7 K/ps, under 0.3 GPa, and another, PET-MAD, annealed them. VASP, in r²SCAN+rVV10 without spin, then relaxed each glass's atoms and volume at 0 K. The melts were cooled under a load, which was chosen to bring six trial glasses near their measured densities. So fast a quench leaves more disorder than a real glass has, and the composition may really crystallise or unmix.", "cell": "Number 4 of 6. One cell's values scatter about the glass's.", "atoms_in_the_cell": {"Ge": 31, "Sb": 20, "Sn": 12, "Te": 40}, "structure": {"method": "A learned potential's quench, last relaxed in r²SCAN+rVV10 by our DFT code.", "cubic_cell_side_angstrom": 14.844, "positions_angstrom": {"Ge": [[10.07, 1.03, 5.69], [6.89, 9.25, 12.48], [14.53, 11.01, 0.55], [5.73, 7.37, 0.65], [14.25, 13.09, 7.77], [12.47, 12.77, 11.47], [2.82, 0.6, 3.62], [14.34, 8.66, 1.34], [11.32, 13.06, 1.69], [2.06, 2.3, 11.25], [3.21, 2.94, 6.85], [1.84, 8.03, 9.35], [3.19, 12.77, 9.4], [13.33, 0.77, 14.11], [1.15, 4.17, 9.78], [11.97, 14.34, 5.39], [13.71, 4.01, 8.78], [10.64, 10.21, 6.73], [5.03, 8.4, 6.96], [5.93, 1.71, 5.05], [2.86, 0.38, 9.76], [0.03, 9.73, 9.66], [1.84, 1.1, 7.66], [12.83, 12.71, 14.53], [7.45, 8.69, 6.67], [2.72, 4.91, 8.09], [5.18, 0.04, 3.27], [7.26, 5.3, 5.74], [11.84, 11.84, 5.28], [0.81, 12.07, 9.54], [5.56, 2.49, 7.47]], "Sb": [[4.53, 8.11, 9.55], [5.52, 0.7, 9.47], [1.08, 10.64, 13.14], [9.64, 2.39, 14.24], [0.95, 14.53, 1.83], [12.8, 1.52, 9.22], [13.83, 8.98, 12.09], [3.48, 3.1, 4.26], [0.76, 4.84, 14.52], [3.44, 2.37, 0.41], [7.29, 3.56, 3.72], [14.07, 0.75, 6.75], [4.8, 5.3, 9.71], [7.21, 4.5, 8.33], [4.01, 3.53, 12.68], [6.51, 10.59, 10.14], [0.22, 13.12, 11.9], [6.26, 1.86, 11.99], [5.79, 14.27, 13.55], [8.21, 7.45, 4.44]], "Sn": [[10.84, 5.16, 6.85], [12.91, 5.85, 3.26], [8.68, 13.25, 13.75], [12.9, 5.32, 13.34], [4.85, 12.55, 7.15], [8.16, 10.96, 3.12], [10.98, 9.64, 9.36], [8.58, 7.39, 0.64], [4.3, 11.32, 0.77], [2.37, 6.5, 3.0], [7.65, 5.03, 12.07], [8.43, 0.01, 9.13]], "Te": [[9.98, 2.78, 3.77], [8.16, 11.17, 6.27], [1.36, 6.84, 7.08], [1.64, 7.5, 0.28], [11.43, 10.75, 2.93], [10.87, 7.98, 5.18], [8.67, 12.33, 10.72], [1.19, 6.33, 11.32], [5.38, 12.3, 3.39], [7.39, 10.7, 14.61], [14.47, 2.42, 12.24], [8.49, 7.78, 8.89], [0.39, 4.15, 2.39], [10.16, 3.58, 11.7], [7.87, 4.5, 0.18], [14.55, 8.24, 3.87], [2.57, 14.63, 14.31], [9.02, 7.68, 12.51], [11.6, 10.72, 13.0], [12.16, 3.13, 0.43], [14.41, 11.65, 5.6], [4.73, 7.95, 13.11], [10.37, 2.32, 8.0], [4.81, 6.27, 5.44], [4.62, 8.96, 2.45], [12.17, 7.35, 0.65], [12.63, 0.09, 2.96], [13.52, 4.18, 6.11], [7.91, 14.54, 6.2], [6.08, 1.26, 1.02], [3.3, 10.24, 6.33], [4.42, 11.93, 11.59], [11.32, 0.13, 12.3], [2.57, 14.04, 5.91], [11.84, 12.71, 8.88], [11.91, 5.71, 9.56], [4.6, 5.13, 1.48], [8.79, 13.66, 2.13], [13.36, 8.8, 7.8], [1.51, 11.77, 2.33]]}}, "density": {"method": "The volume that VASP's r²SCAN+rVV10 gave after the learned potential's quench.", "known_error": "It was about 4% under the measured density in 32 chalcogenide glasses and films.", "g_per_cm3": 5.69}, "thermal_conductivity": {"method": "Calculated by the harmonic theory of Allen and Feldman, in r²SCAN+rVV10 without spin, by our plane-wave PAW DFT code. That relaxed the cell's atoms again at its volume, to 0.003 eV/Å, and found its force constants by perturbation theory, at 300 eV and Γ. They were interpolated to 4×4×4 wavevectors. The long-ranged forces of the Born charges are left out in this cell, where the filled and empty levels at that k-point, which may be a defect's, lie within 0.5 eV, and the levels there are smeared by 0.05 eV. A mode's diffusivity sums its couplings to the others by the heat flux, and we gave that sum's delta function a Gaussian's standard deviation of 0.3 meV, which is four spacings of the lower half of the modes. The modes have Bose–Einstein statistics, and the structure is frozen at every temperature. Anharmonicity, the long free paths of sound waves, any electrons' heat and a film's interfaces are left out.", "known_error": "It usually reads low, and it failed its check on changes. For about 35 chalcogenide glasses and films at room temperature, it gave a median of about 0.75 of the measured value, and 0.6 to 1.15 for eight in ten. Most bulk selenides read about 0.7, as did Ge₂Sb₂Te₅, the best-measured film, while one laboratory's films and two Te-rich glasses mostly read high. It followed the changes among bulk Ge–Ga–Se glasses, but among like tellurides it did worse than assuming none. Other temperatures are unchecked, and many such glasses soften or crystallise below 600 K.", "at_300_k_w_per_m_k": 0.139, "along_x_y_and_z_at_300_k_w_per_m_k": [0.138, 0.153, 0.127], "by_temperature_w_per_m_k": {"100 K": 0.131, "150 K": 0.136, "200 K": 0.138, "250 K": 0.139, "300 K": 0.139, "400 K": 0.14, "500 K": 0.14, "600 K": 0.14}}, "run_times": ["r²SCAN+rVV10 relaxation, perturbation theory and Allen–Feldman sums in our DFT code (103 atoms): 4,876 s on 16 vCPUs (Intel Xeon)."]}